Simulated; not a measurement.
{"formula": "Y6Ru5Zn", "space_group": "Cmmm", "property": "relaxed structure and formation energy", "method": {"name": "r²SCAN", "program": "dft", "known_error": "On alloys and other crystals with few anions or none in our tests, it missed measured formation enthalpies by 0.05 eV per atom and volumes by 1.5% on average. Its competing phases and elements may have used any of our builds. Put on one zero, their energies agreed within 0.13 meV per atom in nine of ten, but about one magnetic run in fifty ended in another state."}, "notes": ["A learned potential took the relaxation's first steps, and DFT finished it. No distortion of lower symmetry was looked for, except any that an order of spins or orbitals brings, so the crystal may be unstable against one.", "The hull is built from a list of measured and predicted phases of these elements, in the same method. Most of those were relaxed by a learned potential and then loosely by DFT, which in a few left the potential's cell as it was.", "In our tests the cohesive energies of 22 transition metals missed by 0.4 eV per atom on average, and a compound carries its elements' errors in proportion.", "The states at the Fermi level are averaged over about 0.1 eV.", "A label such as Y1 counts that element's sites, in the structure's order.", "The formation energy is relative to hcp Y (ferromagnetic in r²SCAN, unlike the real metal; the moments lower that metal by about 40 meV per Y atom), hcp Ru and hcp Zn."], "values": {"formation_energy_eV_per_atom": -0.344, "energy_above_hull_meV_per_atom": 5, "cohesive_energy_eV_per_atom": 5.15, "band_gap_eV": 0.0, "states_at_fermi_level_per_eV_per_atom": 0.49, "unenhanced_sommerfeld_coefficient_mJ_per_K2_per_mol_of_atoms": 1.17, "density_g_per_cm3": 7.67, "volume_Å3_per_atom": 19.92, "magnetic_order": "none", "dimensions_of_bonding": 3, "is_polar": false, "nearest_neighbours_Å": {"Y–Ru": 2.91, "Y–Zn": 2.99}, "neighbours": {"Y1": "6 Ru (2 at 2.92, 2 at 2.93 and 2 at 2.96 Å), 2 Zn at 2.99 Å and 6 Y (1 at 3.30, 4 at 3.45 and 1 at 3.53 Å)", "Y2": "7 Ru at 2.91 to 2.98 Å, 1 Zn at 3.01 Å and 6 Y at 3.35 to 3.46 Å", "Ru1": "8 Y (4 at 2.93 and 4 at 2.98 Å), 4 Ru at 3.41 Å and 2 Zn at 3.41 Å", "Ru2": "8 Y (2 at 2.91, 2 at 2.92 and 4 at 2.95 Å) and 6 Ru (4 at 3.41 and 2 at 3.43 Å)", "Ru3": "8 Y (4 at 2.96 and 4 at 2.97 Å), 2 Zn at 3.39 Å and 4 Ru (2 at 3.41 and 2 at 3.46 Å)", "Zn": "8 Y (4 at 2.99 and 4 at 3.01 Å) and 6 Ru (4 at 3.39 and 2 at 3.41 Å)"}, "lowest_mixture_of_other_formulas": [{"formula": "Y4Ru3Zn", "space_group": "P4/mmm", "share_of_atoms": 0.667, "formation_energy_eV_per_atom": -0.361, "structure_is_from": "Alexandria"}, {"formula": "Y3Ru2", "space_group": "I4/mmm", "share_of_atoms": 0.208, "formation_energy_eV_per_atom": -0.331, "structure_is_by_analogy": true}, {"formula": "YRu2", "space_group": "P6_3/mmc", "share_of_atoms": 0.125, "formation_energy_eV_per_atom": -0.314, "structure_is_from": "the Materials Project"}], "energy_above_that_mixture_meV_per_atom": 5}, "structure": {"cell": {"a": 4.838, "b": 14.48, "c": 6.824}, "sites": [["Y", "4k", 0, 0, 0.2414], ["Y", "8n", 0, 0.3299, 0.2467], ["Ru", "2b", 0.5, 0, 0], ["Ru", "4i", 0, 0.1661, 0], ["Ru", "4j", 0, 0.1643, 0.5], ["Zn", "2c", 0.5, 0, 0.5]], "relaxed_in": "r²SCAN", "before_relaxation": {"source": "a calculated one from the Alexandria database", "space_group": "Cmmm", "cell": {"a": 4.864, "b": 14.531, "c": 6.887}, "sites": [["Y", "4k", 0, 0, 0.2411], ["Y", "8n", 0, 0.3297, 0.2466], ["Ru", "2b", 0.5, 0, 0], ["Ru", "4i", 0, 0.1662, 0], ["Ru", "4j", 0, 0.1637, 0.5], ["Zn", "2c", 0.5, 0, 0.5]]}}, "notes_on_the_results": {"notes": ["Another structure of this formula, one built by analogy with a form of Ru₅ZnAl₆, in space group Immm, is level with the crystal, and has nearly the same volume.", "No lower state came from starting with parallel or opposed spins."]}, "run_times": {"relaxation_and_ground_state": ["The learned potential PET-MAD, first guess at the structure, which DFT may not use (12 atoms): 13 s on 4 vCPUs (Intel Xeon).", "r²SCAN single point, 7 runs (12 atoms): from 14 s (160 k-points, light settings) to 34 s (144 k-points, spin-polarised, light settings) on 4 vCPUs (AMD EPYC), summing to 2.6 min.", "r²SCAN single point, 5 runs: from 12 s (12 atoms, 420 k-points) to 33 s (24 atoms, 72 k-points, spin-polarised, light settings) on 16 vCPUs (AMD EPYC), summing to 97 s.", "r²SCAN relaxation, 2 runs (12 atoms): 13 s (160 k-points, 4 steps) and 17 s (420 k-points, 3 steps) on 16 vCPUs (AMD EPYC).", "r²SCAN single point with band energies (12 atoms, 192 k-points, bands at 190 k-points): 14 s on 16 vCPUs (AMD EPYC).", "Together these used 49 vCPU-minutes."]}}